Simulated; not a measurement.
{"formula": "KAgSrCl4", "space_group": "P2_1/m", "property": "band gap", "method": {"name": "HSE06, without phonons or spin–orbit coupling, but for the values that name the coupling", "program": "dft"}, "notes": ["HSE06's band edges were sought on its k-mesh, at points where the ground state's bands lie at or near their edges, and where its own levels pointed to a narrower gap. So a place that symmetry doesn't fix is usually taken from those bands, and is only rough.", "Coordinates of k are in the reciprocal axes of the conventional cell."], "values": {"band_gap_eV": 4.68, "gap_type": "indirect", "valence_top_at": "near k = (0.35, 0, 0.35)", "conduction_bottom_at": "Γ", "least_direct_gap_eV": 4.77, "least_direct_gap_at": "Γ", "band_gap_with_spin_orbit_eV": 4.66}, "structure": {"cell": {"a": 7.021, "b": 6.834, "c": 8.517, "beta": 108.76}, "sites": [["K", "2e", 0.2258, 0.25, 0.0528], ["Ag", "2e", 0.7518, 0.25, 0.6969], ["Sr", "2e", 0.2296, 0.25, 0.5586], ["Cl", "2e", 0.5322, 0.25, 0.393], ["Cl", "2e", 0.544, 0.25, 0.88], ["Cl", "4f", 0.0238, 0.5115, 0.7258]], "relaxed_in": "r²SCAN+rVV10", "starting_structure": "a calculated one from the Alexandria database"}, "ground_state": {"method": "r²SCAN+rVV10", "program": "dft", "energy_above_hull_meV_per_atom": 81, "band_gap_eV": 3.74, "magnetic_order": "none"}, "notes_on_the_results": {"notes": ["The gap with spin–orbit coupling is HSE06's, less the 0.02 eV that the coupling takes from the gap in r²SCAN on this structure."], "on_the_method": {"known_error": "In our tests on ten ionic halides to which it gave 4 to 6 eV, HSE06 was 1.1 to 2.6 eV narrower than the measured band gap."}}, "run_times": {"this_property": ["HSE06 single point with band energies (14 atoms, 18 k-points, bands at 8 k-points): 31 s on 16 vCPUs (Intel Xeon).", "r²SCAN single point, 2 runs (14 atoms): 14 s (24 k-points) and 31 s (96 k-points) on 4 vCPUs (Intel Xeon).", "r²SCAN single point with band energies, 2 runs (14 atoms, 24 k-points): 13 s (bands at 37 k-points) and 25 s (bands at 84 k-points) on 16 vCPUs (Intel Xeon).", "r²SCAN+SOC single point with band energies (14 atoms, 24 k-points, with a search for the band edges over many further k-points): 26 s on 16 vCPUs (Intel Xeon).", "Together these used 28 vCPU-minutes.", "Of these, the runs added for a study of the band edges with spin–orbit coupling (methods run: r²SCAN, r²SCAN+SOC) used 20 vCPU-minutes.", "A calculation may also rest on runs that weren't added for it."]}}